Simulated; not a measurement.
{"formula": "K2CuIn3Se6", "space_group": "C2/c", "property": "an insulator's band gap by Slater's half-occupation idea, a semilocal stand-in for GW", "method": {"name": "the DFT-1/2 method, starting from the crystal as relaxed in r²SCAN+rVV10", "program": "VASP 6.6.1; Quantum ESPRESSO 7.5 for the free atoms' tabulated potentials", "run_in": "PBEsol-1/2", "in_general": "Ferreira, Marques and Teles's method (2008) adds to PBEsol the change in an atom's potential on losing half an electron, cut off to give the widest gap. It is self-consistent, without spin–orbit coupling. Against Tran and Blaha's measured gaps (2017), ours average 0.3 eV too wide for 32 semiconductors (at worst 1.0), and too narrow for five wide-gap oxides (0.5), seven wide-gap halides (1.0), and copper(I) oxide and halides (0.9). Quantum ESPRESSO's atomic code gives that change in the potential, and VASP the levels. Our own scripts trim the change, add it to the PAW data, choose the shells and radii, and find the band edges.", "caveats": ["The compounds of copper(I) that we compared with measurement have much Cu d at the top too. On average the gaps of three halides and an oxide came out 0.9 eV too narrow, and those of six chalcopyrites with S, Se or Te 0.3 eV.", "Its base functional and its rule for d shells were kept here partly because the alternatives overshot measured gaps further, and this crystal may have been among those compared."]}, "notes": ["In plain PBEsol, the valence top's projection on the atoms' orbitals is 52% Cu d and 41% Se p. Half an electron was taken from each of Cu 3d and Se 4p."], "structure": {"cell": {"a": 11.464, "b": 11.473, "c": 21.231, "beta": 97.87}, "sites": [["K", "8f", 0.0696, 0.1747, 0.0838], ["K", "8f", 0.1538, 0.451, 0.4162], ["Cu", "8f", 0.25, 0.1869, 0.75], ["In", "4e", 0, 0.0613, 0.25], ["In", "4e", 0, 0.5647, 0.25], ["In", "8f", 0.0346, 0.1869, 0.8859], ["In", "8f", 0.2154, 0.437, 0.6138], ["Se", "8f", 0.061, 0.3217, 0.5381], ["Se", "8f", 0.1037, 0.4218, 0.1794], ["Se", "8f", 0.1247, 0.0595, 0.68], ["Se", "8f", 0.1395, 0.2042, 0.3206], ["Se", "8f", 0.1602, 0.3145, 0.82], ["Se", "8f", 0.1686, 0.0521, 0.962]], "relaxed_in": "r²SCAN+rVV10", "starting_structure": "a measured one from the Crystallography Open Database"}, "values": {"band_gap_in_PBEsol-1/2_in_eV": 1.96, "excess_of_the_least_direct_gap_over_the_band_gap_in_PBEsol-1/2_in_eV": 0}, "notes_on_the_results": {"notes": ["Band gap in PBEsol-1/2, by VASP, on the structure that r²SCAN+rVV10 gave: 1.96 eV, direct, at Γ.", "The radii were scanned on a coarser k-mesh, where plain PBEsol gives a gap of 0.72 eV. Each shell was scanned with the other kept shells corrected. With Cu 3d's potential cut off at 2.06, 2.41 and 2.82 Å, the gap is 1.93, 1.96 and 1.93 eV, against 1.12 without it, so 2.41 Å was taken. With Se 4p's potential cut off at 1.82, 2.12 and 2.48 Å, the gap is 1.85, 1.96 and 1.83 eV, against 1.09 without it, so 2.11 Å was taken, at the peak of a curve through those.", "With the correction, the projection is 53% Cu d and 42% Se p at the valence top, and 39% In s, 25% Se p and 22% Se s at the conduction bottom. The compounds of copper(I) that we compared with measurement have much Cu d at the top too. On average the gaps of three halides and an oxide came out 0.9 eV too narrow, and those of six chalcopyrites with S, Se or Te 0.3 eV.", "Band gap in r²SCAN+rVV10 itself, by our DFT code in the ground state: 1.11 eV, direct, at Γ."]}, "run_times": {"this_calculation": ["VASP, PBEsol-1/2 ground state and band-edge search, with the coarser runs that choose the correction (48 atoms, 9 k-points): 2.9 h on 60 vCPUs (Intel Xeon)."]}}